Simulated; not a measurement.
{"formula": "Ba3Au3Al", "space_group": "C2/m", "property": "orbital make-up of the electronic states", "method": {"name": "r²SCAN, with Löwdin's projections of the states", "program": "our DFT code", "known_error": "In our tests on 61 crystals, our DFT code and VASP agreed within 0.05 eV on a centre and 1 point on a share nine times in ten, but another choice of orbitals often changes a share by 10 to 60% of itself, and typically moves a centre by 0.1 eV, or by 0.3 for an early metal's d and 0.7 for a metal's p."}, "notes": ["Our DFT code projects the states on free atoms' orbitals, made orthogonal by Löwdin's method, and our own script averages over energy, so counts and shares are approximate.", "A shell's centre is the mean energy of the middle 80% of its filled states, over all its element's atoms, and its marks are the means around their 10% and 90% points. Its count includes its share of the bonds, so a formally empty shell has one too.", "Energies are from the Fermi level, and states are counted down to −12 eV, or −17 for Ba 5p and Al 3p. A shell may have gaps between its marks, so its centre is a mean and needn't be a level. Weight in a distant band can pull a mark far out, and the centre too.", "Densities of states are of both spins, and are converged to about 5%, except beside narrow peaks and in dips. Those at the Fermi level are averaged over about 0.1 eV, so beside a steep edge they take in its tail.", "The rest of the states lies in shells that aren't named, such as most elements' outer s, or in no orbital, as between the atoms. Most metals' empty p shells aren't projected on, so their neighbours' counts and shares take in part of that weight.", "The empty d shell of Ba is projected on for the shares, and not for the counts.", "The d shell of Ba is wide enough to take in part of the neighbours' states, so its weight at the Fermi level can be too high.", "These states are calculated without spin–orbit coupling, which would split Au 5d and Ba 5p."], "values": {"filled_shells": {"Ba 5p": {"electrons_per_atom": 6.0, "centre_eV": -14.25, "lower_mark_eV": -14.6, "upper_mark_eV": -13.9}, "Au 5d": {"electrons_per_atom": 9.8, "centre_eV": -4.73, "lower_mark_eV": -5.4, "upper_mark_eV": -4.1}, "Al 3p": {"electrons_per_atom": 2.7, "centre_eV": -2.58, "lower_mark_eV": -6.8, "upper_mark_eV": -0.3}}, "states_at_the_fermi_level_per_eV_per_atom": 0.63, "mean_states_per_eV_per_atom_in_ranges_from_the_fermi_level": {"−1.5 to 0 eV": 0.43, "−0.3 to 0 eV": 0.63, "0 to 0.3 eV": 0.67, "0 to 1.5 eV": 0.9}, "shares_at_the_fermi_level_percent": {"Ba 5d": 55, "Al 3p": 15, "Au 5d": 4, "the rest": 26}, "states_at_the_fermi_level_per_eV_per_atom_of_its_element": {"Ba 5d": 0.8, "Au 5d": 0.056, "Al 3p": 0.67}}, "structure": {"cell": {"a": 12.569, "b": 4.605, "c": 16.269, "beta": 110.92}, "sites": [["Ba", "4i", 0.0152, 0, 0.3891], ["Ba", "4i", 0.0964, 0, 0.9195], ["Ba", "4i", 0.239, 0, 0.2318], ["Au", "4i", 0.3304, 0, 0.4523], ["Au", "4i", 0.3859, 0, 0.9228], ["Au", "4i", 0.4475, 0, 0.7483], ["Al", "4i", 0.2615, 0, 0.5884]], "relaxed_in": "r²SCAN", "starting_structure": "a calculated one from the Alexandria database"}, "ground_state": {"method": "r²SCAN", "program": "our DFT code", "energy_above_hull_meV_per_atom": 52, "magnetic_order": "none"}, "notes_on_the_results": {"notes": ["Within 1.5 eV of the Fermi level the density of states, per eV and atom and averaged over about 0.1 eV, is highest (1.23) at +1.15 eV. Within 1.5 eV of the Fermi level it is lowest (0.16) at the lower end of that range."]}, "run_times": {"this_property": ["Our DFT code, r²SCAN single point with density of states, 2 runs (14 atoms, 8×8×8 k-mesh, 15×15×15 k-mesh for the density of states): 3.3 to 14 min each on 16 vCPUs.", "Of these, the runs added for the analysis of the shells (methods run: r²SCAN) used 52 vCPU-minutes.", "Of these, the runs added for the analysis of the Fermi level (methods run: r²SCAN) used 3.7 vCPU-hours.", "A calculation may also rest on runs that weren't added for it."]}}